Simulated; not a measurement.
{"formula": "ZrSeS", "space_group": "P6_3mc", "property": "band gap", "method": {"name": "HSE06, without phonons or spin–orbit coupling, but for the values that name the coupling", "program": "dft", "known_error": "In our tests on 150 semiconductors to which it gave 1 to 4 eV, HSE06 missed the measured gap by 0.3 eV on average, and was up to about 1 eV too narrow in ionic ones."}, "notes": ["The change that spin–orbit coupling makes to the gap is from HSE06 made self-consistent with it.", "In our tests on 16 gaps under 4 eV, HSE06 with the coupling was 0.2 eV narrower than measured on average, and it can be 1 eV narrower in an ionic crystal."], "structure": {"cell": {"a": 3.732, "c": 12.207}, "sites": [["Zr", "2b", "1/3", "2/3", 0], ["Se", "2a", 0, 0, 0.1327], ["S", "2b", "1/3", "2/3", 0.3865]], "relaxed_in": "r²SCAN+rVV10", "starting_structure": "a calculated one from the Open Quantum Materials Database"}, "values": {"band_gap_eV": 1.4, "gap_type": "indirect", "valence_top_at": "Γ", "conduction_bottom_at": "M", "least_direct_gap_eV": 2.02, "least_direct_gap_at": "Γ", "band_gap_with_spin_orbit_eV": 1.27, "least_direct_gap_with_spin_orbit_eV": 1.88}, "measured": ["Measured on ZrSSe (P-3m1): band gap 1.46 eV (single crystal, n-type, approximate).", "Measured on ZrSSe (alloy, P-3m1): band gap 1.32 eV (optical absorption)."], "ground_state": {"method": "r²SCAN+rVV10", "program": "dft", "energy_above_hull_meV_per_atom": 5, "band_gap_eV": 0.99, "magnetic_order": "none"}, "notes_on_the_results": {"notes": ["The remaining notes are on the crystal's structure and ground state.", "The crystal's relaxation began in space group Cmc2_1 with 6 atoms in the primitive cell, and ended within 0.03 Å of the higher symmetry of space group P6_3mc."]}, "run_times": {"this_property": ["HSE06 single point with band energies (6 atoms, 147 k-points, bands at 7 k-points): 25 s on 16 vCPUs (AMD EPYC).", "r²SCAN+SOC single point with band energies (6 atoms, 96 k-points, with a search for the band edges over many further k-points): 14 s on 16 vCPUs (AMD EPYC).", "HSE06+SOC single point with band energies (6 atoms, 147 k-points, bands at 2 k-points): 3.0 min on 16 vCPUs (AMD EPYC).", "r²SCAN single point, 2 runs (6 atoms): 7 s (72 k-points) and 13 s (300 k-points) on 4 vCPUs (AMD EPYC).", "r²SCAN single point with band energies, 2 runs (6 atoms, 72 k-points): 9 s (bands at 13 k-points) and 15 s (bands at 102 k-points) on 4 vCPUs (AMD EPYC).", "Together these used 61 vCPU-minutes."]}}